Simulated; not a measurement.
{"formula": "YBiO3", "space_group": "Pnma", "property": "surface energy and band edges", "of": {"face": "(0 1 0)", "termination": "half a plane of BiO, with O at 1.54 Å beneath it as cut"}, "method": {"name": "r²SCAN on a slab, with HSE06 for the band edges that are marked so", "program": "dft", "known_error": "In our tests on ten faces, ionisation energies were on average 0.4 eV off in HSE06 and 0.8 in r²SCAN, and up to 1.1 and 1.7 too low (MgO), and seven faces' affinities 0.3 and 0.4 eV off on average, and up to 0.9 and 1.2; the surface energy is untested."}, "notes": ["The band edges are the crystal's own, and leave out the face's states in the gap.", "The cut leaves half of one plane on each side, and a face that ends in a whole plane can have very different values.", "The cut breaks 5.6 Bi–O (2.20 Å) and 5.6 Y–O (2.29 Å) bonds per nm², besides 16.7 Bi–O (2.77 to 3.02 Å) contacts, for the two new faces together.", "The slab is bare and stoichiometric. A learned potential (PET-OMat) chose its cut and starting positions, from which r²SCAN relaxed it, with its middle held. A reconstruction may have been missed.", "The remaining notes are on the crystal's structure and ground state.", "With spin–orbit coupling a gap in r²SCAN is usually too narrow, so it needn't be nearer the real one than the gap without."], "caution": "Some of these results are doubtful; see the notes after them.", "values": {"surface_energy_J_per_m2": 0.8, "ionisation_energy_eV": 4.87, "electron_affinity_eV": 1.53, "ionisation_energy_hse06_eV": 5.25, "electron_affinity_hse06_eV": 1.31, "gap_at_face_eV": 3.23, "empty_surface_states_below_conduction_bottom_eV": 0.12, "tensile_surface_stress_averaged_over_directions_N_per_m": 1.4, "outer_atoms_move_out_from_slab_middle_A": {"Bi": 0.14, "O": -0.3}}, "structure": {"cell": {"a": 6.233, "b": 8.395, "c": 5.755}, "sites": [["Y", "4a", 0, 0, 0], ["Bi", "4c", 0.0302, 0.25, 0.4875], ["O", "4c", 0.4486, 0.25, 0.6484], ["O", "8d", 0.1798, 0.567, 0.6638]], "relaxed_in": "r²SCAN", "starting_structure": "a calculated one from the Alexandria database", "slab": {"atoms": 60, "thickness_A": 25.2, "surface_cell": {"a": 5.75, "b": 6.23, "gamma": 90.0}}}, "ground_state": {"method": "r²SCAN", "program": "dft", "energy_above_hull_meV_per_atom": 53, "magnetic_order": "none"}, "notes_on_the_results": {"notes": ["Relaxing forms new Bi–O bonds of 2.11 Å in place of severed ones.", "It moves O atoms by up to 1.0 Å, so the values are of a face that has rearranged, and may no longer end as it was cut.", "The values leave out spin–orbit coupling, which takes the crystal's gap from 3.35 to 2.95 eV, and can move both band edges.", "The remaining notes are on the crystal's structure and ground state.", "Without spin–orbit coupling, a wide gap in r²SCAN of an oxide of Bi is typically within about 10% of the measured edge of absorption."]}, "run_times": {"this_property": ["The learned potential PET-OMat, first guess at the structure, which DFT may not use (20 atoms): 9 s on 4 vCPUs (AMD EPYC).", "The learned potential PET-OMat, screening and relaxations of candidate slabs, 3 runs (at most 128 atoms): from 95 s (1 face) to 8.0 min (12 faces) on 16 vCPUs (AMD EPYC), summing to 11 min.", "r²SCAN relaxation in a fixed cell, 6 runs (cell with vacuum): from 20 s (40 atoms, 6 k-points, 7 steps) to 37 s (60 atoms, 6 k-points, 8 steps) on 16 vCPUs (AMD EPYC), summing to 2.9 min.", "r²SCAN single point, 4 runs (cell with vacuum): from 22 s (60 atoms, 12 k-points) to 37 s (60 atoms, 16 k-points) on 16 vCPUs (AMD EPYC), summing to 1.9 min.", "r²SCAN single point, 8 runs: from 12 s (20 atoms, 48 k-points) to 54 s (40 atoms, 12 k-points, cell with vacuum) on 4 vCPUs (AMD EPYC), summing to 3.8 min.", "r²SCAN single point with band energies, 3 runs (60 atoms, cell with vacuum): from 53 s (12 k-points, bands at 16 k-points) to 79 s (12 k-points, bands at 22 k-points) on 16 vCPUs (AMD EPYC), summing to 3.4 min.", "r²SCAN single point with band energies, 2 runs (20 atoms, 24 k-points, bands at 1 k-point): 10 s each on 4 vCPUs (AMD EPYC).", "HSE06 single point with band energies (20 atoms, 24 k-points, bands at 3 k-points): 18 s on 16 vCPUs (AMD EPYC).", "HSE06 single point, 3 runs (40 atoms, cell with vacuum): from 51 s (4 k-points) to 84 s (6 k-points) on 16 vCPUs (AMD EPYC), summing to 3.2 min.", "Together these used 6.5 vCPU-hours.", "These runs were for 3 cuts of its faces together."]}}